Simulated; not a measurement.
{"formula": "La2MnAl3", "space_group": "R-3m", "property": "optical response and colour of a metal", "method": {"name": "r²SCAN", "program": "dft", "known_error": "In our tests on 21 metals, its reflectance near 633 nm missed the measured one by 4 percentage points in the median, but by 19 to 28 in copper, TiN and AuAl₂, and in an earlier test by 38 in VN."}, "notes": ["The spectrum is that of independent particles, without local fields or spin–orbit coupling. The free electrons' damping isn't calculated, but taken as 0.1 eV. The transitions between bands are smeared by 0.1 eV, and their lifetimes, which would smooth peaks and dips, are left out.", "A reflectance is a flat surface's at normal incidence, and the colour is that of its mirror reflection in daylight. They and ε are means over polarisations. The film is free-standing and has that mean ε, and the sunlight is AM1.5G. The sphere is far smaller than the wavelength, and a value for a range is a mean over photon energy.", "These are the figures of the magnetic order that is given, and can change much with that order. The plasma energy and colour can be far off if the moments are false. r²SCAN misplaces the f levels of La, so the transitions from or to them are unreliable.", "The lowest plasmon is taken as the first energy at which ε₁ rises through zero with an ε₂ under 2, or under 5 if that zero is sharp. The strongest peak of energy loss can lie far higher. Over 8 eV ε₁ often grazes zero, so the plasmon can be many eV wide, and another zero could have counted. Its energy hasn't been tested against measurement.", "The remaining notes are on the crystal's structure and ground state.", "r²SCAN can give a metal moments that are too large, or that the real one lacks, and can choose the wrong order."], "values": {"unscreened_plasma_energy_of_free_electrons_eV": 3.77, "least_unscreened_plasma_energy_over_polarisations_eV": 3.68, "polarisation_of_plasmon_and_onset": "none, as they are those of the mean ε", "lowest_plasmon_eV": 12.89, "interband_onset_eV": null, "reflectance_percent": {"450 nm": 60, "550 nm": 60, "633 nm": 62, "650 nm": 62}, "permittivity_at_633_nm": {"ε1": -5.9, "ε2": 24}, "interband_ε2": {"0.5 eV": 55, "0.75 eV": 54, "1 eV": 51, "1.25 eV": 38, "1.5 eV": 33, "2 eV": 23, "3 eV": 13, "5 eV": 8.2}, "plasmonic_quality_−ε1/ε2_at_633_nm": 0.25, "colour_CIELAB": {"L*": 82, "a*": 1, "b*": 1, "C*": 1}, "sunlight_absorbed_by_an_opaque_piece_percent": 37, "daylight_through_a_10_nm_film_percent": 20, "width_of_hyperbolic_range_eV": 0.0, "absorption_of_a_small_sphere_in_water_um2_per_um3": {"400 to 700 nm": 15, "700 to 1350 nm": 3.9}, "mean_interband_ε2_from_800_to_2500_nm": 46}, "structure": {"cell": {"a": 5.817, "c": 13.727}, "sites": [["La", "6c", 0, 0, 0.3782], ["Mn", "3a", 0, 0, 0], ["Al", "9d", 0.5, 0, 0.5]], "relaxed_in": "r²SCAN", "starting_structure": "a calculated one from the Alexandria database"}, "ground_state": {"method": "r²SCAN", "program": "dft", "energy_above_hull_meV_per_atom": 0, "magnetic_order": "ferromagnetic"}, "notes_on_the_results": {"notes": ["The free electrons' plasma energy is 3.77 eV (3.8 across c and 3.7 along c). The mean ε₁ first rises through zero at 0.60 eV, but with an ε₂ of 59 that is too damped to count as a plasmon. The lowest zero that is sharp, or has little loss, is the plasmon at 12.89 eV.", "The mean ε₂ of the transitions between bands is already over 1 at 0.3 eV, the lowest energy that is looked at, so no onset is given. A clear window, in which it stays under 1 just above the plasmon, is looked for only where the plasmon lies under 5 eV.", "At 633 nm, depending on the polarisation, it reflects 63% across c and 60% along c, a contrast of 3 points.", "The absorption of a small sphere of it in water has no strong, clear peak between 0.5 and 5 eV, but rises to 63 μm² per μm³ by 5 eV. The sphere's plasmon needs ε₁ near −3.5 and a small ε₂.", "From 0.73 eV to 1.60 eV, ε₁ is negative for one polarisation and positive for another. But to count as hyperbolic it has to be larger in size than ε₂ in both, and no such range is 0.05 eV wide. Within that stretch it comes nearest at 1.05 eV, where ε is −9.8 + 52i across c and 9.1 + 46i along c."]}, "run_times": {"this_property": ["r²SCAN single point with independent-particle optics (6 atoms, 1,024 k-points, 95 bands, k·p interpolation between the k-points, spin-polarised): 50 s on 16 vCPUs (AMD EPYC)."]}}